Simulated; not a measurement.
{"formula": "K3Na2GaBr6", "space_group": "C2/m", "property": "band gap", "method": {"name": "HSE06, without phonons or spin–orbit coupling, but for the values that name the coupling", "program": "dft"}, "notes": ["Coordinates of k are in the reciprocal axes of the conventional cell."], "values": {"band_gap_eV": 4.25, "gap_type": "indirect, but nearly direct", "valence_top_at": "zone-boundary point k = (0, 0, 0.5)", "conduction_bottom_at": "zone-boundary point k = (1, 0, −0.5)", "least_direct_gap_eV": 4.27, "least_direct_gap_at": "zone-boundary point k = (1, 0, −0.5)", "band_gap_with_spin_orbit_eV": 4.23}, "structure": {"cell": {"a": 19.322, "b": 4.427, "c": 8.917, "beta": 103.09}, "sites": [["K", "2a", 0, 0, 0], ["K", "4i", 0.3365, 0, 0.6645], ["Na", "4i", 0.3307, 0, 0.1616], ["Ga", "2c", 0, 0, 0.5], ["Br", "4i", 0.1659, 0, 0.6044], ["Br", "4i", 0.172, 0, 0.0715], ["Br", "4i", 0.4909, 0, 0.2521]], "relaxed_in": "r²SCAN+rVV10", "starting_structure": "a calculated one from the Alexandria database"}, "ground_state": {"method": "r²SCAN+rVV10", "program": "dft", "energy_above_hull_meV_per_atom": 57, "band_gap_eV": 3.71, "magnetic_order": "none"}, "notes_on_the_results": {"notes": ["The gap with spin–orbit coupling is HSE06's, less the 0.02 eV that the coupling takes from the gap in r²SCAN on this structure."], "on_the_method": {"known_error": "In our tests on ten ionic halides to which it gave 4 to 6 eV, HSE06 was 1.1 to 2.6 eV narrower than the measured band gap."}}, "run_times": {"this_property": ["HSE06 single point with band energies (12 atoms, 15 k-points, bands at 6 k-points): 20 s on 16 vCPUs (Intel Xeon).", "r²SCAN single point, 2 runs (12 atoms): 7 s (24 k-points) and 23 s (120 k-points) on 4 vCPUs (Intel Xeon).", "r²SCAN single point with band energies (12 atoms, 24 k-points, bands at 65 k-points): 4 s on 16 vCPUs (AMD EPYC).", "r²SCAN single point with band energies (12 atoms, 24 k-points, bands at 19 k-points): 13 s on 4 vCPUs (Intel Xeon).", "r²SCAN+SOC single point with band energies (12 atoms, 24 k-points, with a search for the band edges over many further k-points): 21 s on 16 vCPUs (Intel Xeon).", "Together these used 15 vCPU-minutes.", "Of these, the runs added for a study of the band edges with spin–orbit coupling (methods run: r²SCAN, r²SCAN+SOC) used 9.5 vCPU-minutes.", "A calculation may also rest on runs that weren't added for it."]}}